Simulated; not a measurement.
{"material": "ZrGe₂ on 4H-SiC(0001)", "family": "contacts to silicon carbide", "design": {"semiconductor": "4H-SiC", "face": "(0001)", "contact": "ZrGe2"}, "name": "ZrGe₂ on 4H-SiC(0001)", "semiconductor": "4H-SiC", "semiconductor_face": "(0001)", "contact": "ZrGe2", "contact_structure": "C49", "contact_space_group": "Cmcm", "spin": "none, so any magnetic order is left out", "terminating_element": null, "segregated_element": null, "method": "Periodic cells of alternating semiconductor and contact, each with two interfaces and its own orientation of the contact, which takes the strain. The learned potential PET-MAD chose each cell's endings and arrangement. Our DFT code then relaxed all but the semiconductor's middle in r²SCAN (PAW, 480 eV). A barrier joins r²SCAN's Fermi level to the bulk's HSE06 band edges through the electrostatic potential in that middle, with spin–orbit coupling in the valence edge. It is the named face's, and the interface energy is the mean of that face's and the opposite one's. The interface energy is against the bulk semiconductor and the strained contact, whose strain energy is the learned potential's, at the chemical potentials given, which are in the middle of any range that is left free, and against the pure element for any added atoms. That with no reservoir has each cell at the potentials that favour it least, of those that the two crystals allow. A relaxation has settled once its forces are under 0.12 eV/Å and the next step promises under 0.03 eV, or once they are under 0.35 eV/Å and two steps have gained under 0.03 eV.", "check_against_measurements": {"summary": "This method failed its comparison with measurements on such contacts. Against 8 published barriers of cleanly laid or reacted contacts on bare 6H-SiC, it was 0.39 eV off (root mean square), and 0.18 eV too high on average. Seven more, on oxygen-covered 3C-SiC, were 0.71 eV too low. Over all 15, the difference between two contacts was 0.51 eV off, which is worse than the 0.41 eV of predicting none, and had the right sign in only 12 of 23 pairs that differ by 0.2 eV or more. Most compounds, and interface energies, are unchecked. The calculated gaps are 0.11 to 0.14 eV under the measured ones in Hara's thesis (Kyoto University). So these values are this method's, and aren't known to be a real contact's.", "properties": {}}, "notes": ["on this polar face the barrier is rough, as the potential's slope in the semiconductor's middle is followed in a straight line to the face", "every interface is clean and at 0 K; the search lets the outer 3 to 4 Å of each crystal mix, which for a reactive metal can take up most or all of the contact, as that may be only 11 Å thick", "the search is short and can miss the lowest arrangement, and the barriers have no image lowering or band bending", "the k-mesh is shifted to leave out the zone's centre, so states at a band's very edge aren't sampled; a negative barrier means that the Fermi level lies in the band, and its size is rough", "VASP supplied the band edges' small steps from the k-mesh to the true extrema, and the spin–orbit shift", "the search could add or remove outer atoms, so the element that meets the contact needn't be the one that usually ends this face"], "electron_barrier_eV": 1.1, "hole_barrier_eV": 2.04, "hse06_band_gap_eV": 3.14, "interface_energy_J_per_m2": 1.57, "interface_energy_with_no_reservoir_J_per_m2": 2.33, "values_are": "means over the cells", "cells_without_a_result": 0, "barrier_standard_error_eV": 0.19, "barrier_standard_error_is": "from the 0.27 eV by which such a contact's cells usually scatter", "chemical_potentials_against_the_elements_eV": {"Si": -0.36, "C": -0.36, "Zr": -0.94, "Ge": -0.47}, "cells": [{"contact_face": "(010)", "contact_strains_percent": [-0.6, -4.5], "area_angstrom2": 41.0, "formula": "C45Ge16Si46Zr12", "electron_barrier_eV": 1.01, "hole_barrier_eV": 2.13, "interface_energy_J_per_m2": 1.54, "rough_electron_barrier_at_the_opposite_face_eV": 2.01, "k_mesh": [6, 4, 1], "largest_force_eV_per_angstrom": 0.092, "relaxation_settled": true, "thickest_mixed_layer_angstrom": 1.0, "contact_atoms": 28, "contact_atoms_over_3.6_angstrom_from_the_semiconductors": 14, "structure_from_the_learned_potential": {"lattice_angstrom": [[0.0, 5.327, 0.0], [-7.689, -2.664, 0.0], [-3.333, -1.211, 35.818]], "species": ["Ge", "Ge", "Ge", "Si", "Ge", "Ge", "Zr", "Zr", "Zr", "C", "C", "C", "C", "C", "Si", "Si", "Si", "Si", "Si", "C", "C", "C", "C", "C", "Si", "Si", "Si", "Si", "Si", "C", "C", "C", "C", "C", "Si", "Si", "Si", "Si", "Si", "C", "C", "C", "C", "C", "Si", "Si", "Si", "Si", "Si", "C", "C", "C", "C", "C", "Si", "Si", "Si", "Si", "Si", "C", "C", "C", "C", "C", "Si", "Si", "Si", "Si", "Si", "C", "C", "C", "C", "C", "Si", "Si", "Si", "Si", "Si", "C", "C", "C", "C", "C", "Si", "Si", "Si", "Si", "Si", "C", "C", "C", "C", "C", "Si", "Si", "Si", "Si", "Si", "Zr", "Zr", "Zr", "Ge", "Ge", "Ge", "Ge", "Ge", "Zr", "Zr", "Zr", "Ge", "Ge", "Ge", "Ge", "Ge", "Ge", "Zr", "Zr", "Zr"], "cartesian_positions_angstrom": [[-2.568, 2.576, -14.924], [-5.123, -0.128, -14.874], [0.002, 5.25, -14.814], [-6.394, -1.39, -13.185], [-3.812, 1.203, -13.186], [-1.243, 3.765, -13.154], [-6.362, 1.295, -12.346], [-3.809, 3.866, -12.326], [-1.291, 1.097, -12.239], [-7.686, 2.66, -10.453], [-3.048, -0.048, -10.45], [-4.645, 2.709, -10.416], [-1.557, 2.581, -10.405], [-6.141, 0.093, -10.343], [-1.524, 4.375, -9.828], [-3.114, 1.743, -9.815], [-7.648, -0.868, -9.787], [-4.641, -0.831, -9.748], [-6.15, 1.85, -9.698], [-1.535, 4.42, -7.905], [-3.088, 1.759, -7.897], [-7.686, -0.894, -7.877], [-4.61, -0.882, -7.857], [-6.156, 1.795, -7.828], [-1.542, 0.873, -7.274], [-3.07, 3.538, -7.262], [-0.008, 3.547, -7.246], [-4.612, 0.892, -7.232], [-6.152, -1.762, -7.224], [-1.539, 0.883, -5.364], [-6.151, -1.771, -5.336], [-7.692, 0.885, -5.349], [-3.074, 3.548, -5.357], [-4.613, 0.889, -5.341], [-7.694, -0.89, -4.727], [-4.61, -0.888, -4.725], [-6.154, 1.776, -4.725], [-1.539, 4.438, -4.731], [-3.072, 1.774, -4.729], [-7.69, -0.888, -2.836], [-4.614, -0.888, -2.836], [-6.152, 1.776, -2.836], [-1.538, 4.44, -2.836], [-3.076, 1.776, -2.836], [-6.152, 0.0, -2.205], [-3.076, 0.0, -2.205], [-4.614, 2.664, -2.205], [0.0, 0.0, -2.205], [-1.538, 2.664, -2.205], [-6.152, 0.0, -0.312], [-3.076, 0.0, -0.312], [-4.614, 2.664, -0.312], [0.0, 0.0, -0.312], [-1.538, 2.664, -0.312], [-7.69, -0.888, 0.312], [-4.614, -0.888, 0.312], [-6.152, 1.776, 0.312], [-1.538, 4.44, 0.312], [-3.076, 1.776, 0.312], [-7.69, -0.888, 2.199], [-4.614, -0.888, 2.199], [-6.152, 1.776, 2.199], [-1.538, 4.44, 2.199], [-3.076, 1.776, 2.199], [-1.538, 0.888, 2.83], [-6.152, -1.776, 2.83], [-7.69, 0.888, 2.83], [-3.076, 3.552, 2.83], [-4.614, 0.888, 2.83], [-1.539, 0.894, 4.727], [-6.146, -1.776, 4.732], [-7.687, 0.895, 4.726], [-3.079, 3.55, 4.732], [-4.612, 0.883, 4.732], [-7.685, -0.882, 5.334], [-4.613, -0.89, 5.362], [-6.144, 1.774, 5.349], [-1.542, 4.444, 5.336], [-3.081, 1.774, 5.352], [-7.684, -0.876, 7.222], [-1.543, 4.448, 7.225], [-6.138, 1.773, 7.25], [-3.088, 1.772, 7.255], [-4.612, -0.889, 7.279], [-7.686, 2.671, 7.821], [-1.54, 2.668, 7.83], [-6.158, 0.001, 7.885], [-3.068, -0.001, 7.891], [-4.613, 2.667, 7.904], [-7.681, 2.672, 9.692], [-1.548, 2.666, 9.707], [-6.165, 0.004, 9.814], [-3.063, -0.003, 9.824], [-4.614, 2.678, 9.854], [-1.47, 4.415, 10.353], [-0.056, 1.752, 10.355], [-6.188, 1.796, 10.37], [-3.041, 1.789, 10.393], [-4.618, -0.853, 10.472], [-2.707, -0.013, 12.533], [-6.576, 0.06, 12.539], [-4.634, 2.667, 12.548], [-7.426, -2.554, 12.778], [-1.881, 2.688, 12.867], [-0.753, 4.035, 14.717], [-5.867, -1.342, 14.761], [-3.368, 1.374, 14.757], [-5.908, 1.362, 15.692], [-3.312, 3.998, 15.689], [-0.773, 1.357, 15.676], [-4.605, 2.68, 17.879], [-2.045, 0.016, 17.876], [-7.173, 0.024, 17.875], [-7.175, 2.693, 17.881], [-4.607, 0.019, 17.874], [-2.041, 2.679, 17.883], [-5.882, -1.3, 20.086], [-3.324, 1.358, 20.102], [-0.782, 4.002, 20.096]]}, "structure_relaxed_in_r2scan": {"lattice_angstrom": [[0.0, 5.327, 0.0], [-7.689, -2.664, 0.0], [-3.306, -1.21, 35.808]], "species": ["Ge", "Ge", "Ge", "Si", "Ge", "Ge", "Zr", "Zr", "Zr", "C", "C", "C", "C", "C", "Si", "Si", "Si", "Si", "Si", "C", "C", "C", "C", "C", "Si", "Si", "Si", "Si", "Si", "C", "C", "C", "C", "C", "Si", "Si", "Si", "Si", "Si", "C", "C", "C", "C", "C", "Si", "Si", "Si", "Si", "Si", "C", "C", "C", "C", "C", "Si", "Si", "Si", "Si", "Si", "C", "C", "C", "C", "C", "Si", "Si", "Si", "Si", "Si", "C", "C", "C", "C", "C", "Si", "Si", "Si", "Si", "Si", "C", "C", "C", "C", "C", "Si", "Si", "Si", "Si", "Si", "C", "C", "C", "C", "C", "Si", "Si", "Si", "Si", "Si", "Zr", "Zr", "Zr", "Ge", "Ge", "Ge", "Ge", "Ge", "Zr", "Zr", "Zr", "Ge", "Ge", "Ge", "Ge", "Ge", "Ge", "Zr", "Zr", "Zr"], "cartesian_positions_angstrom": [[-2.542, 2.586, -14.919], [-5.108, -0.108, -14.876], [0.017, 5.255, -14.814], [-6.398, -1.365, -13.221], [-3.806, 1.227, -13.204], [-1.248, 3.8, -13.16], [-6.355, 1.316, -12.349], [-3.829, 3.891, -12.33], [-1.28, 1.13, -12.242], [-7.683, 2.656, -10.458], [-3.054, -0.049, -10.444], [-4.641, 2.703, -10.417], [-1.55, 2.594, -10.402], [-6.138, 0.083, -10.338], [-1.527, 4.385, -9.826], [-3.107, 1.747, -9.818], [-7.646, -0.872, -9.782], [-4.64, -0.841, -9.74], [-6.147, 1.84, -9.702], [-1.532, 4.423, -7.901], [-3.088, 1.761, -7.894], [-7.684, -0.894, -7.873], [-4.611, -0.882, -7.853], [-6.154, 1.796, -7.832], [-1.542, 0.875, -7.273], [-3.069, 3.54, -7.264], [-0.007, 3.549, -7.248], [-4.61, 0.893, -7.234], [-6.152, -1.764, -7.223], [-1.539, 0.884, -5.36], [-6.151, -1.771, -5.333], [-7.691, 0.886, -5.347], [-3.074, 3.548, -5.355], [-4.614, 0.889, -5.339], [-7.694, -0.888, -4.729], [-4.61, -0.888, -4.727], [-6.153, 1.776, -4.726], [-1.539, 4.438, -4.733], [-3.073, 1.774, -4.732], [-7.69, -0.888, -2.836], [-4.614, -0.888, -2.836], [-6.152, 1.776, -2.836], [-1.538, 4.44, -2.836], [-3.076, 1.776, -2.836], [-6.152, 0.0, -2.205], [-3.076, 0.0, -2.205], [-4.614, 2.664, -2.205], [0.0, 0.0, -2.205], [-1.538, 2.664, -2.205], [-6.152, 0.0, -0.312], [-3.076, 0.0, -0.312], [-4.614, 2.664, -0.312], [0.0, 0.0, -0.312], [-1.538, 2.664, -0.312], [-7.69, -0.888, 0.312], [-4.614, -0.888, 0.312], [-6.152, 1.776, 0.312], [-1.538, 4.44, 0.312], [-3.076, 1.776, 0.312], [-7.69, -0.888, 2.199], [-4.614, -0.888, 2.199], [-6.152, 1.776, 2.199], [-1.538, 4.44, 2.199], [-3.076, 1.776, 2.199], [-1.538, 0.888, 2.83], [-6.152, -1.776, 2.83], [-7.69, 0.888, 2.83], [-3.076, 3.552, 2.83], [-4.614, 0.888, 2.83], [-1.545, 0.89, 4.727], [-6.153, -1.778, 4.729], [-7.69, 0.891, 4.726], [-3.082, 3.548, 4.73], [-4.618, 0.882, 4.728], [-7.692, -0.886, 5.339], [-4.618, -0.892, 5.355], [-6.148, 1.773, 5.35], [-1.544, 4.441, 5.341], [-3.087, 1.772, 5.352], [-7.695, -0.886, 7.222], [-1.546, 4.44, 7.226], [-6.146, 1.772, 7.248], [-3.095, 1.769, 7.251], [-4.62, -0.892, 7.263], [-7.692, 2.664, 7.841], [-1.549, 2.661, 7.842], [-6.166, -0.006, 7.876], [-3.076, -0.009, 7.881], [-4.62, 2.67, 7.903], [-7.682, 2.668, 9.71], [-1.555, 2.661, 9.712], [-6.174, 0.0, 9.783], [-3.064, -0.005, 9.789], [-4.619, 2.692, 9.852], [-1.474, 4.413, 10.387], [-0.064, 1.754, 10.388], [-6.186, 1.781, 10.377], [-3.05, 1.774, 10.387], [-4.625, -0.818, 10.486], [-2.73, -0.08, 12.571], [-6.649, 0.097, 12.578], [-4.606, 2.652, 12.524], [-7.346, -2.539, 13.058], [-1.885, 2.648, 13.016], [-0.727, 4.024, 14.826], [-5.771, -1.266, 14.737], [-3.343, 1.359, 14.795], [-5.85, 1.398, 15.702], [-3.28, 3.995, 15.734], [-0.726, 1.361, 15.676], [-4.57, 2.704, 17.892], [-2.003, 0.038, 17.895], [-7.128, 0.033, 17.874], [-7.135, 2.7, 17.9], [-4.566, 0.043, 17.905], [-1.998, 2.694, 17.909], [-5.844, -1.29, 20.106], [-3.28, 1.373, 20.109], [-0.728, 4.024, 20.118]]}}, {"contact_face": "(010)", "contact_strains_percent": [6.8, -6.6], "area_angstrom2": 57.4, "formula": "C63Ge39Si63Zr25", "electron_barrier_eV": 1.19, "hole_barrier_eV": 1.95, "interface_energy_J_per_m2": 1.6, "rough_electron_barrier_at_the_opposite_face_eV": 1.58, "k_mesh": [4, 4, 1], "largest_force_eV_per_angstrom": 0.053, "relaxation_settled": true, "thickest_mixed_layer_angstrom": 0.0, "contact_atoms": 64, "contact_atoms_over_3.6_angstrom_from_the_semiconductors": 48, "structure_from_the_learned_potential": {"lattice_angstrom": [[-1.538, 7.991, 0.0], [-6.152, -5.327, 0.0], [-2.683, 0.505, 43.352]], "species": ["Zr", "Zr", "Zr", "Zr", "Ge", "Ge", "Ge", "Ge", "Ge", "Ge", "Ge", "Zr", "Zr", "Zr", "Zr", "Zr", "C", "C", "C", "C", "C", "C", "C", "Si", "Si", "Si", "Si", "Si", "Si", "Si", "C", "C", "C", "C", "C", "C", "C", "Si", "Si", "Si", "Si", "Si", "Si", "Si", "C", "C", "C", "C", "C", "C", "C", "Si", "Si", "Si", "Si", "Si", "Si", "Si", "C", "C", "C", "C", "C", "C", "C", "Si", "Si", "Si", "Si", "Si", "Si", "Si", "C", "C", "C", "C", "C", "C", "C", "Si", "Si", "Si", "Si", "Si", "Si", "Si", "C", "C", "C", "C", "C", "C", "C", "Si", "Si", "Si", "Si", "Si", "Si", "Si", "C", "C", "C", "C", "C", "C", "C", "Si", "Si", "Si", "Si", "Si", "Si", "Si", "C", "C", "C", "C", "C", "C", "C", "Si", "Si", "Si", "Si", "Si", "Si", "Si", "C", "C", "C", "C", "C", "C", "C", "Si", "Si", "Si", "Si", "Si", "Si", "Si", "Zr", "Zr", "Zr", "Ge", "Zr", "Ge", "Ge", "Ge", "Ge", "Ge", "Ge", "Ge", "Zr", "Zr", "Zr", "Zr", "Ge", "Ge", "Ge", "Ge", "Ge", "Ge", "Ge", "Ge", "Zr", "Zr", "Zr", "Zr", "Ge", "Ge", "Ge", "Ge", "Ge", "Ge", "Ge", "Ge", "Zr", "Zr", "Zr", "Zr", "Ge", "Ge", "Ge", "Ge", "Ge", "Ge", "Ge", "Ge"], "cartesian_positions_angstrom": [[-6.355, 2.488, -15.582], [-1.068, 2.425, -15.528], [-3.462, 5.006, -15.515], [-4.109, -0.237, -15.512], [-6.934, -0.106, -14.886], [-1.239, -0.434, -14.72], [-3.712, 2.35, -14.774], [-4.605, -2.82, -14.727], [-5.128, 3.581, -13.138], [-2.363, 0.804, -13.038], [-5.998, -1.234, -12.953], [-6.045, -3.801, -12.332], [-1.643, 6.395, -12.253], [-3.236, -1.803, -12.259], [-2.626, 3.478, -12.246], [-4.785, 1.054, -12.136], [-3.084, 5.325, -10.523], [-4.632, -2.694, -10.432], [-0.018, 0.03, -10.408], [-3.185, -0.058, -10.409], [-1.488, 2.651, -10.394], [-4.518, 2.622, -10.382], [-6.176, 0.116, -10.376], [-1.583, -0.862, -9.822], [-4.617, 4.4, -9.823], [-1.503, 4.473, -9.793], [-4.698, -0.905, -9.763], [-3.03, 1.716, -9.752], [-6.146, 1.855, -9.732], [-6.147, -3.545, -9.687], [-1.547, -0.895, -7.91], [-4.605, 4.438, -7.909], [-1.545, 4.446, -7.895], [-4.643, -0.898, -7.867], [-3.06, 1.752, -7.86], [-6.145, 1.799, -7.848], [-6.147, -3.555, -7.83], [-3.083, -1.782, -7.264], [-3.075, 3.545, -7.26], [-1.542, 6.222, -7.257], [-4.613, 0.882, -7.24], [-1.536, 0.87, -7.229], [-6.166, -1.771, -7.226], [-6.134, 3.562, -7.223], [-1.535, 0.88, -5.342], [-3.075, 3.55, -5.36], [-6.159, -1.775, -5.341], [-1.54, 6.217, -5.359], [-3.077, -1.778, -5.363], [-4.613, 0.886, -5.347], [-6.145, 3.557, -5.339], [-6.151, -3.553, -4.72], [-1.542, 4.442, -4.725], [-4.614, -0.89, -4.726], [-6.152, 1.775, -4.726], [-1.54, -0.893, -4.725], [-3.075, 1.774, -4.726], [-4.608, 4.441, -4.724], [-6.152, -3.552, -2.836], [-1.538, 4.44, -2.836], [-4.614, -0.888, -2.836], [-6.152, 1.776, -2.836], [-1.538, -0.888, -2.836], [-3.076, 1.776, -2.836], [-4.614, 4.44, -2.836], [-4.614, -2.664, -2.205], [-6.152, 0.0, -2.205], [-3.076, 0.0, -2.205], [-4.614, 2.664, -2.205], [0.0, 0.0, -2.205], [-1.538, 2.664, -2.205], [-3.076, 5.327, -2.205], [-4.614, -2.664, -0.312], [-6.152, 0.0, -0.312], [-3.076, 0.0, -0.312], [-4.614, 2.664, -0.312], [0.0, 0.0, -0.312], [-1.538, 2.664, -0.312], [-3.076, 5.327, -0.312], [-6.152, -3.552, 0.312], [-1.538, 4.44, 0.312], [-4.614, -0.888, 0.312], [-6.152, 1.776, 0.312], [-1.538, -0.888, 0.312], [-3.076, 1.776, 0.312], [-4.614, 4.44, 0.312], [-6.152, -3.552, 2.199], [-1.538, 4.44, 2.199], [-4.614, -0.888, 2.199], [-6.152, 1.776, 2.199], [-1.538, -0.888, 2.199], [-3.076, 1.776, 2.199], [-4.614, 4.44, 2.199], [-1.538, 0.888, 2.83], [-3.076, 3.552, 2.83], [-6.152, -1.776, 2.83], [-1.538, 6.215, 2.83], [-3.076, -1.776, 2.83], [-4.614, 0.888, 2.83], [-6.152, 3.552, 2.83], [-1.538, 0.894, 4.728], [-3.079, 3.557, 4.734], [-6.151, -1.773, 4.726], [-1.534, 6.22, 4.728], [-3.079, -1.778, 4.736], [-4.612, 0.885, 4.733], [-6.15, 3.55, 4.73], [-6.146, -3.547, 5.342], [-1.535, 4.446, 5.343], [-4.618, -0.892, 5.357], [-6.144, 1.775, 5.353], [-1.538, -0.883, 5.338], [-3.079, 1.779, 5.348], [-4.621, 4.437, 5.358], [-1.537, -0.88, 7.221], [-1.538, 4.45, 7.234], [-6.14, -3.545, 7.232], [-3.075, 1.777, 7.241], [-6.134, 1.775, 7.26], [-4.624, 4.434, 7.267], [-4.626, -0.898, 7.27], [-1.53, 2.668, 7.837], [-3.081, 5.34, 7.844], [-7.683, 2.67, 7.838], [-3.078, -0.003, 7.855], [-6.163, 0.004, 7.888], [-4.594, 2.66, 7.903], [-4.621, -2.67, 7.907], [-1.521, 2.665, 9.711], [-3.094, 5.349, 9.724], [-7.674, 2.674, 9.716], [-3.084, -0.015, 9.746], [-6.179, 0.003, 9.837], [-4.576, 2.652, 9.872], [-4.63, -2.677, 9.884], [-1.61, 4.414, 10.367], [-1.518, -0.879, 10.381], [-2.974, 1.724, 10.409], [-6.167, 1.804, 10.403], [-6.209, -3.588, 10.422], [-4.619, -0.861, 10.416], [-4.572, 4.46, 10.418], [-6.714, 0.22, 12.608], [-4.604, -2.56, 12.614], [-3.895, 2.85, 12.715], [-3.358, 5.624, 12.873], [-1.452, 0.338, 12.873], [-1.137, 2.974, 12.984], [-6.515, 2.821, 13.102], [-4.12, 0.138, 13.108], [-2.241, 4.284, 14.918], [-2.94, -1.143, 14.971], [-6.076, -3.696, 14.97], [-5.277, 1.566, 15.008], [-5.671, -1.074, 15.765], [-4.924, 4.235, 15.793], [-1.801, 6.921, 15.797], [-2.598, 1.594, 15.808], [-4.128, 0.25, 17.922], [-1.059, 2.918, 17.923], [-6.439, 2.916, 17.932], [-3.364, 5.581, 17.922], [-4.521, -2.403, 17.998], [-1.438, 0.254, 18.004], [-6.821, 0.248, 17.999], [-3.747, 2.925, 18.007], [-2.977, -1.078, 20.162], [-6.051, -3.737, 20.164], [-5.283, 1.585, 20.163], [-2.207, 4.254, 20.165], [-5.667, -1.076, 20.894], [-2.591, 1.587, 20.892], [-1.824, 6.918, 20.895], [-4.899, 4.251, 20.893], [-4.514, -2.41, 22.703], [-1.439, 0.256, 22.706], [-6.822, 0.255, 22.7], [-3.744, 2.918, 22.7], [-1.056, 2.927, 23.422], [-4.132, 0.253, 23.437], [-3.364, 5.584, 23.439], [-6.43, 2.915, 23.423], [-5.666, -1.079, 25.602], [-2.594, 1.6, 25.576], [-1.806, 6.907, 25.567], [-4.905, 4.251, 25.589], [-6.049, -3.733, 25.64], [-2.977, -1.067, 25.672], [-2.204, 4.258, 25.667], [-5.272, 1.586, 25.677]]}, "structure_relaxed_in_r2scan": {"lattice_angstrom": [[-1.538, 7.991, 0.0], [-6.152, -5.327, 0.0], [-2.722, 0.48, 43.39]], "species": ["Zr", "Zr", "Zr", "Zr", "Ge", "Ge", "Ge", "Ge", "Ge", "Ge", "Ge", "Zr", "Zr", "Zr", "Zr", "Zr", "C", "C", "C", "C", "C", "C", "C", "Si", "Si", "Si", "Si", "Si", "Si", "Si", "C", "C", "C", "C", "C", "C", "C", "Si", "Si", "Si", "Si", "Si", "Si", "Si", "C", "C", "C", "C", "C", "C", "C", "Si", "Si", "Si", "Si", "Si", "Si", "Si", "C", "C", "C", "C", "C", "C", "C", "Si", "Si", "Si", "Si", "Si", "Si", "Si", "C", "C", "C", "C", "C", "C", "C", "Si", "Si", "Si", "Si", "Si", "Si", "Si", "C", "C", "C", "C", "C", "C", "C", "Si", "Si", "Si", "Si", "Si", "Si", "Si", "C", "C", "C", "C", "C", "C", "C", "Si", "Si", "Si", "Si", "Si", "Si", "Si", "C", "C", "C", "C", "C", "C", "C", "Si", "Si", "Si", "Si", "Si", "Si", "Si", "C", "C", "C", "C", "C", "C", "C", "Si", "Si", "Si", "Si", "Si", "Si", "Si", "Zr", "Zr", "Zr", "Ge", "Zr", "Ge", "Ge", "Ge", "Ge", "Ge", "Ge", "Ge", "Zr", "Zr", "Zr", "Zr", "Ge", "Ge", "Ge", "Ge", "Ge", "Ge", "Ge", "Ge", "Zr", "Zr", "Zr", "Zr", "Ge", "Ge", "Ge", "Ge", "Ge", "Ge", "Ge", "Ge", "Zr", "Zr", "Zr", "Zr", "Ge", "Ge", "Ge", "Ge", "Ge", "Ge", "Ge", "Ge"], "cartesian_positions_angstrom": [[-6.356, 2.508, -15.565], [-1.03, 2.488, -15.536], [-3.346, 5.12, -15.505], [-4.054, -0.176, -15.537], [-6.796, -0.085, -14.832], [-1.172, -0.37, -14.571], [-3.692, 2.46, -14.863], [-4.557, -2.761, -14.728], [-5.082, 3.647, -13.204], [-2.441, 1.01, -13.216], [-5.917, -1.268, -12.92], [-6.051, -3.859, -12.346], [-1.584, 6.348, -12.237], [-3.201, -1.746, -12.255], [-2.627, 3.529, -12.191], [-4.796, 1.109, -12.167], [-3.075, 5.339, -10.504], [-4.616, -2.687, -10.432], [-0.012, 0.031, -10.407], [-3.151, -0.043, -10.416], [-1.492, 2.661, -10.371], [-4.537, 2.639, -10.374], [-6.164, 0.105, -10.384], [-1.571, -0.851, -9.815], [-4.611, 4.414, -9.823], [-1.493, 4.476, -9.782], [-4.669, -0.89, -9.777], [-3.038, 1.731, -9.759], [-6.139, 1.851, -9.731], [-6.137, -3.53, -9.699], [-1.544, -0.892, -7.901], [-4.603, 4.442, -7.904], [-1.543, 4.451, -7.886], [-4.636, -0.894, -7.873], [-3.059, 1.757, -7.862], [-6.147, 1.798, -7.847], [-6.143, -3.548, -7.837], [-3.081, -1.777, -7.264], [-3.076, 3.549, -7.262], [-1.543, 6.225, -7.252], [-4.61, 0.885, -7.245], [-1.534, 0.877, -7.236], [-6.16, -1.767, -7.231], [-6.134, 3.565, -7.23], [-1.534, 0.883, -5.344], [-3.074, 3.55, -5.358], [-6.159, -1.774, -5.341], [-1.541, 6.218, -5.352], [-3.077, -1.776, -5.358], [-4.615, 0.886, -5.348], [-6.145, 3.558, -5.34], [-6.15, -3.552, -4.723], [-1.542, 4.442, -4.726], [-4.614, -0.888, -4.727], [-6.151, 1.777, -4.727], [-1.54, -0.889, -4.726], [-3.075, 1.775, -4.728], [-4.608, 4.442, -4.726], [-6.152, -3.552, -2.836], [-1.538, 4.44, -2.836], [-4.614, -0.888, -2.836], [-6.152, 1.776, -2.836], [-1.538, -0.888, -2.836], [-3.076, 1.776, -2.836], [-4.614, 4.44, -2.836], [-4.614, -2.664, -2.205], [-6.152, 0.0, -2.205], [-3.076, 0.0, -2.205], [-4.614, 2.664, -2.205], [0.0, 0.0, -2.205], [-1.538, 2.664, -2.205], [-3.076, 5.327, -2.205], [-4.614, -2.664, -0.312], [-6.152, 0.0, -0.312], [-3.076, 0.0, -0.312], [-4.614, 2.664, -0.312], [0.0, 0.0, -0.312], [-1.538, 2.664, -0.312], [-3.076, 5.327, -0.312], [-6.152, -3.552, 0.312], [-1.538, 4.44, 0.312], [-4.614, -0.888, 0.312], [-6.152, 1.776, 0.312], [-1.538, -0.888, 0.312], [-3.076, 1.776, 0.312], [-4.614, 4.44, 0.312], [-6.152, -3.552, 2.199], [-1.538, 4.44, 2.199], [-4.614, -0.888, 2.199], [-6.152, 1.776, 2.199], [-1.538, -0.888, 2.199], [-3.076, 1.776, 2.199], [-4.614, 4.44, 2.199], [-1.538, 0.888, 2.83], [-3.076, 3.552, 2.83], [-6.152, -1.776, 2.83], [-1.538, 6.215, 2.83], [-3.076, -1.776, 2.83], [-4.614, 0.888, 2.83], [-6.152, 3.552, 2.83], [-1.538, 0.889, 4.725], [-3.081, 3.552, 4.731], [-6.155, -1.777, 4.722], [-1.537, 6.216, 4.725], [-3.08, -1.783, 4.732], [-4.61, 0.878, 4.727], [-6.152, 3.546, 4.727], [-6.148, -3.551, 5.347], [-1.54, 4.442, 5.348], [-4.62, -0.899, 5.357], [-6.143, 1.767, 5.349], [-1.541, -0.889, 5.345], [-3.078, 1.774, 5.351], [-4.622, 4.433, 5.364], [-1.541, -0.884, 7.226], [-1.548, 4.442, 7.236], [-6.146, -3.549, 7.234], [-3.075, 1.772, 7.239], [-6.137, 1.762, 7.242], [-4.624, 4.431, 7.272], [-4.627, -0.904, 7.262], [-1.534, 2.662, 7.859], [-3.084, 5.338, 7.87], [-7.681, 2.661, 7.84], [-3.084, -0.006, 7.866], [-6.169, -0.009, 7.88], [-4.602, 2.649, 7.897], [-4.623, -2.677, 7.911], [-1.523, 2.666, 9.728], [-3.093, 5.354, 9.746], [-7.669, 2.661, 9.695], [-3.092, -0.017, 9.739], [-6.18, -0.007, 9.82], [-4.588, 2.64, 9.843], [-4.632, -2.686, 9.885], [-1.614, 4.415, 10.408], [-1.52, -0.853, 10.429], [-2.984, 1.725, 10.437], [-6.181, 1.793, 10.399], [-6.218, -3.612, 10.443], [-4.619, -0.863, 10.416], [-4.57, 4.44, 10.432], [-6.707, 0.251, 12.696], [-4.499, -2.468, 12.667], [-3.767, 2.95, 12.811], [-3.298, 5.669, 13.164], [-1.437, 0.348, 12.866], [-1.035, 2.979, 13.189], [-6.448, 2.881, 13.115], [-4.1, 0.248, 13.295], [-2.164, 4.302, 15.062], [-2.918, -1.048, 15.134], [-6.003, -3.693, 15.044], [-5.277, 1.673, 15.087], [-5.63, -1.017, 15.823], [-4.868, 4.313, 15.857], [-1.808, 6.952, 15.868], [-2.575, 1.628, 15.86], [-4.106, 0.301, 18.004], [-1.015, 2.967, 18.0], [-6.411, 2.964, 18.009], [-3.329, 5.63, 18.013], [-4.48, -2.36, 18.055], [-1.405, 0.311, 18.077], [-6.784, 0.305, 18.064], [-3.712, 2.963, 18.065], [-2.95, -1.03, 20.244], [-6.021, -3.693, 20.243], [-5.258, 1.63, 20.243], [-2.173, 4.296, 20.244], [-5.637, -1.032, 20.944], [-2.563, 1.633, 20.942], [-1.793, 6.96, 20.941], [-4.872, 4.293, 20.939], [-4.488, -2.368, 22.757], [-1.412, 0.297, 22.754], [-6.795, 0.296, 22.757], [-3.72, 2.961, 22.754], [-1.031, 2.959, 23.462], [-4.106, 0.296, 23.466], [-3.334, 5.625, 23.462], [-6.405, 2.96, 23.465], [-5.634, -1.034, 25.654], [-2.572, 1.629, 25.628], [-1.796, 6.942, 25.613], [-4.873, 4.295, 25.637], [-6.027, -3.689, 25.68], [-2.952, -1.033, 25.683], [-2.184, 4.295, 25.684], [-5.254, 1.618, 25.698]]}}], "notes_on_the_results": {"notes": ["the search could add or remove atoms at the chemical potentials given, as if from a reservoir, and the interface energy includes what that gained; had the two crystals been their only source, with pure elements left over, the same cells would give 2.33 J/m², or less if those elements reacted in turn"]}, "run_times": ["structure search with the learned potential PET-MAD, 2 runs (119 to 190 atoms): 552 to 859 s each on 16 vCPUs (AMD EPYC).", "r²SCAN relaxation in our DFT code, 2 runs (119 to 190 atoms): 187 to 290 s each on 16 vCPUs (AMD EPYC, Intel Xeon).", "r²SCAN single point in our DFT code (119 atoms): 280 s on 16 vCPUs (Intel Xeon).", "r²SCAN single point in our DFT code (190 atoms): 159 s on 16 vCPUs (AMD EPYC)."]}